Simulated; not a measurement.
{"formula": "NbPd4Cu2", "space_group": "P1", "property": "orbital make-up of the electronic states", "method": {"name": "r²SCAN, with Löwdin's projections of the states", "program": "our DFT code", "known_error": "In our tests on 61 crystals, our DFT code and VASP agreed within 0.05 eV on a centre and 1 point on a share nine times in ten, but another choice of orbitals often changes a share by 10 to 60% of itself, and typically moves a centre by 0.1 eV, or by 0.3 for an early metal's d and 0.7 for a metal's p."}, "notes": ["Our DFT code projects the states on free atoms' orbitals, made orthogonal by Löwdin's method, and our own script averages over energy, so counts and shares are approximate.", "A shell's centre is the mean energy of the middle 80% of its filled states, over all its element's atoms, and its marks are the means around their 10% and 90% points. Its count includes its share of the bonds, so a formally empty shell has one too.", "Energies are from the Fermi level, and states are counted down to −12 eV, or −17 for Nb 4d. A shell may have gaps between its marks, so its centre is a mean and needn't be a level. Weight in a distant band can pull a mark far out, and the centre too.", "Densities of states are of both spins, and are converged to about 5%, except beside narrow peaks and in dips. Those at the Fermi level are averaged over about 0.1 eV, so beside a steep edge they take in its tail.", "The rest of the states lies in shells that aren't named, such as most elements' outer s, or in no orbital, as between the atoms. Most metals' empty p shells aren't projected on, so their neighbours' counts and shares take in part of that weight."], "structure": {"cell": {"a": 5.465, "b": 6.123, "c": 6.657, "alpha": 111.3, "beta": 91.57, "gamma": 102.92}, "sites": [["Nb", "1a", 0, 0, 0], ["Nb", "1a", 0.415, 0.7012, 0.5822], ["Pd", "1a", 0.0694, 0.2759, 0.439], ["Pd", "1a", 0.1418, 0.5747, 0.863], ["Pd", "1a", 0.2268, 0.8633, 0.2993], ["Pd", "1a", 0.3692, 0.4271, 0.1548], ["Pd", "1a", 0.5042, -0.0004, 0.9992], ["Pd", "1a", 0.6407, 0.5659, 0.8596], ["Pd", "1a", 0.8635, 0.4129, 0.1418], ["Pd", "1a", 0.9127, 0.7263, 0.5751], ["Cu", "1a", 0.2862, 0.1394, 0.7153], ["Cu", "1a", 0.5774, 0.2809, 0.4375], ["Cu", "1a", 0.7123, 0.8599, 0.2903], ["Cu", "1a", 0.776, 0.1434, 0.7078]], "relaxed_in": "r²SCAN", "starting_structure": "a calculated one from the Alexandria database"}, "values": {"filled_shells": {"Nb 4d": {"electrons_per_atom": 4.1, "centre_eV": -3.34, "lower_mark_eV": -5.6, "upper_mark_eV": -0.5}, "Pd 4d": {"electrons_per_atom": 9.3, "centre_eV": -3.44, "lower_mark_eV": -5.4, "upper_mark_eV": -1.4}, "Cu 3d": {"electrons_per_atom": 9.7, "centre_eV": -2.83, "lower_mark_eV": -4.4, "upper_mark_eV": -1.6}}, "states_at_the_fermi_level_per_eV_per_atom": 0.5, "mean_states_per_eV_per_atom_in_ranges_from_the_fermi_level": {"−1.5 to 0 eV": 0.74, "−0.3 to 0 eV": 0.38, "0 to 0.3 eV": 0.52, "0 to 1.5 eV": 0.71}, "shares_at_the_fermi_level_percent": {"Nb 4d": 40, "Pd 4d": 30, "Cu 3d": 7, "the rest": 23}, "states_at_the_fermi_level_per_eV_per_atom_of_its_element": {"Nb 4d": 1.4, "Pd 4d": 0.26, "Cu 3d": 0.12}}, "ground_state": {"method": "r²SCAN", "program": "our DFT code", "energy_above_hull_meV_per_atom": 88, "magnetic_order": "none"}, "notes_on_the_results": {"notes": ["Within 1.5 eV of the Fermi level the density of states, per eV and atom and averaged over about 0.1 eV, is highest (1.39) at the lower end of that range. Within 1.5 eV of the Fermi level it is lowest (0.36) at −0.20 eV."]}, "run_times": {"this_property": ["Our DFT code, r²SCAN single point with density of states (14 atoms, 294 k-points, 1,716-point k-mesh for the density of states): 8.2 min on 16 vCPUs (Intel Xeon)."]}}